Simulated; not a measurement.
{"formula": "Sr2(CN2)BrCl", "space_group": "Cm", "property": "Bader charges", "method": {"name": "r²SCAN, with Bader's analysis of the density", "program": "our DFT code", "known_error": "In our tests on over 100 crystals, our DFT code's and VASP's mean charges of an element differed by 0.01 e in the median, and by about 0.3 e at most, in perchlorates, where our DFT code's match a calculation with all the electrons."}, "notes": ["A Bader charge is not an oxidation state: in a salt it's usually smaller, and in an alloy it also counts how the atoms share the space.", "Our own script averages the atoms' charges, and gives any maximum of the density on a bond between two like atoms of a non-metal or metalloid to those atoms.", "The remaining notes are on the crystal's structure and ground state.", "The gap in r²SCAN is typically 20 to 30% too narrow, by our tests."], "structure": {"cell": {"a": 9.805, "b": 4.303, "c": 7.425, "beta": 97.46}, "sites": [["Sr", "2a", 0, 0, 0], ["Sr", "2a", 0.3644, 0, 0.5591], ["C", "2a", 0.6815, 0, 0.7791], ["N", "2a", 0.5669, 0, 0.8296], ["N", "2a", 0.7963, 0, 0.7292], ["Br", "2a", 0.3099, 0, 0.1336], ["Cl", "2a", 0.0507, 0, 0.4331]], "relaxed_in": "r²SCAN", "starting_structure": "a calculated one from the Open Quantum Materials Database"}, "values": {"mean_charges_e": {"Sr": 1.63, "C": 1.72, "N": -1.67, "Br": -0.79, "Cl": -0.84}, "mean_basin_volumes_Å3": {"Sr": 18.7, "C": 6.7, "N": 18.9, "Br": 37.8, "Cl": 33.8}}, "ground_state": {"method": "r²SCAN", "program": "our DFT code", "energy_above_hull_meV_per_atom": 6, "magnetic_order": "none"}, "run_times": {"this_property": ["Our DFT code, r²SCAN single point with Bader charges (7 atoms, 240 k-points): 32 s on 4 vCPUs (Intel Xeon)."]}}